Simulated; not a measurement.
{"formula": "CaPd3Sn2", "space_group": "Pnma", "property": "relaxed structure and formation energy", "method": {"name": "r²SCAN", "program": "dft", "known_error": "On alloys and other crystals with few anions or none in our tests, it missed measured formation enthalpies by 0.05 eV per atom and volumes by 1.5% on average. Its competing phases and elements may have used any of our builds. Put on one zero, their energies agreed within 0.13 meV per atom in nine of ten, but about one magnetic run in fifty ended in another state."}, "notes": ["A learned potential took the relaxation's first steps, and DFT finished it. No distortion of lower symmetry was looked for, except any that an order of spins or orbitals brings, so the crystal may be unstable against one.", "The values with spin–orbit coupling rest on a further run, with no atom moved. All the others leave it out.", "The hull is built from a list of measured and predicted phases of these elements, in the same method. Most of those were relaxed by a learned potential and then loosely by DFT, which in a few left the potential's cell as it was.", "In our tests the cohesive energies of 22 transition metals missed by 0.4 eV per atom on average, and a compound carries its elements' errors in proportion.", "The states at the Fermi level are averaged over about 0.1 eV.", "A label such as Pd1 counts that element's sites, in the structure's order.", "The formation energy is relative to fcc Ca, fcc Pd (ferromagnetic in r²SCAN, unlike the real metal; the moments lower that metal by about 10 meV per Pd atom) and grey Sn.", "r²SCAN puts grey tin, the reference for Sn, about 0.1 eV per atom too far below white tin, the metal (against the real difference in Mehl et al., arXiv:2010.07168). So a metal's formation energy can be about 0.1 eV too high for each Sn atom, as our fit to measured intermetallics also finds, with a wide scatter. That changes its energy above the hull only where elemental Sn is a competing phase."], "caution": "Some of these results are doubtful; see the notes after them.", "structure": {"cell": {"a": 9.815, "b": 4.718, "c": 10.135}, "sites": [["Ca", "4c", 0.2354, 0.25, 0.068], ["Pd", "4c", 0.1045, 0.25, 0.3632], ["Pd", "4c", 0.2495, 0.25, 0.7723], ["Pd", "4c", 0.483, 0.25, 0.5979], ["Sn", "4c", 0.0188, 0.25, 0.6265], ["Sn", "4c", 0.3843, 0.25, 0.3528]], "relaxed_in": "r²SCAN", "before_relaxation": {"source": "a guess, made by putting other elements into another crystal's structure, and relaxing or resizing it with learned potentials", "space_group": "Pnma", "cell": {"a": 9.792, "b": 4.713, "c": 10.175}, "sites": [["Ca", "4c", 0.2358, 0.25, 0.0676], ["Pd", "4c", 0.1002, 0.25, 0.3554], ["Pd", "4c", 0.2502, 0.25, 0.7732], ["Pd", "4c", 0.4828, 0.25, 0.5972], ["Sn", "4c", 0.0217, 0.25, 0.6241], ["Sn", "4c", 0.3821, 0.25, 0.3534]]}}, "values": {"formation_energy_eV_per_atom": -0.701, "energy_above_hull_meV_per_atom": 0, "cohesive_energy_eV_per_atom": 4.19, "band_gap_eV": 0.0, "states_at_fermi_level_per_eV_per_atom": 0.41, "unenhanced_sommerfeld_coefficient_mJ_per_K2_per_mol_of_atoms": 0.96, "density_g_per_cm3": 8.45, "volume_Å3_per_atom": 19.56, "magnetic_order": "none", "formation_energy_with_spin_orbit_eV_per_atom": -0.696, "band_gap_with_spin_orbit_eV": 0.0, "states_at_fermi_level_with_spin_orbit_per_eV_per_atom": 0.41, "dimensions_of_bonding": 3, "is_polar": false, "nearest_neighbours_Å": {"Pd–Sn": 2.65, "Ca–Pd": 2.99}, "neighbours": {"Ca": "10 Pd at 2.99 to 3.69 Å and 7 Sn at 3.24 to 3.54 Å", "Pd1": "5 Sn at 2.65 to 3.08 Å, 2 Pd at 2.91 Å and 4 Ca (1 at 3.26, 2 at 3.51 and 1 at 3.69 Å) [2 more Pd at 3.68 Å]", "Pd2": "4 Sn (1 at 2.70, 2 at 2.82 and 1 at 2.84 Å), 4 Pd (1 at 2.89, 2 at 2.91 and 1 at 2.93 Å) and 3 Ca (1 at 3.00 and 2 at 3.14 Å)", "Pd3": "4 Sn (1 at 2.67, 2 at 2.74 and 1 at 2.82 Å), 4 Pd (1 at 2.89, 1 at 2.93 and 2 at 3.10 Å) and 3 Ca (1 at 2.99 and 2 at 3.20 Å)", "Sn1": "6 Pd at 2.65 to 2.84 Å, 3 Ca (1 at 3.41 and 2 at 3.43 Å) and 4 Sn (2 at 3.42 and 2 at 3.50 Å)", "Sn2": "7 Pd at 2.67 to 3.08 Å, 4 Ca (1 at 3.24, 2 at 3.42 and 1 at 3.54 Å) and 2 Sn at 3.42 Å"}, "lowest_mixture_of_other_formulas": [{"formula": "CaPd6Sn4", "space_group": "P-6m2", "share_of_atoms": 0.458, "formation_energy_eV_per_atom": -0.613, "structure_is_from": "Alexandria"}, {"formula": "CaPd4Sn2", "space_group": "I4/mcm", "share_of_atoms": 0.292, "formation_energy_eV_per_atom": -0.673, "structure_is_by_analogy": true}, {"formula": "CaPdSn", "space_group": "Pnma", "share_of_atoms": 0.25, "formation_energy_eV_per_atom": -0.843, "structure_is_from": "the Materials Project"}], "energy_above_that_mixture_meV_per_atom": -14}, "notes_on_the_results": {"notes": ["Learned potentials relaxed some other structures of this formula and put them higher, and DFT didn't calculate them, so one may still be lower. The nearest is in space group C2/m, and is estimated to lie about 40 meV per atom higher.", "The relaxed crystal is itself among the listed phases, one built by analogy with a form of CePd₃Sn₂.", "No lower state came from starting with parallel spins."]}, "run_times": {"relaxation_and_ground_state": ["The learned potential PET-MAD, first guess at the structure, which DFT may not use (24 atoms): 10 s on 4 vCPUs (AMD EPYC).", "r²SCAN single point, 2 runs (24 atoms): 40 s (72 k-points, light settings) and 66 s (24 k-points, spin-polarised) on 4 vCPUs (Intel Xeon).", "r²SCAN single point, 3 runs (24 atoms): from 10 s to 28 s (both of those: 72 k-points, spin-polarised, light settings) on 16 vCPUs, summing to 64 s.", "r²SCAN relaxation, 2 runs (24 atoms): 16 s (84 k-points, 6 steps) and 83 s (192 k-points, 4 steps) on 16 vCPUs.", "r²SCAN single point with band energies (24 atoms, 108 k-points, bands at 117 k-points): 82 s on 16 vCPUs (Intel Xeon).", "r²SCAN single point with density of states (24 atoms, 54 k-points, 432-point k-mesh for the density of states): 57 s on 16 vCPUs (Intel Xeon).", "r²SCAN+SOC single point with density of states (24 atoms, 54 k-points, 432-point k-mesh for the density of states): 2.0 min on 16 vCPUs (Intel Xeon).", "Together these used 2.0 vCPU-hours."]}}